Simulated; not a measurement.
{"fragment": "SiH3", "formula": "SiH3", "covered_by": "F*, 21 in the cell, or 15.4 a nm²", "face": "C54-TiSi₂(111)", "about": "Part of a network of reactions for the thermal atomic layer deposition of TiSi2 on itself. The slab was cut from the crystal at rev-vdW-DF2's lattice (a = 4.805, b = 8.267, c = 8.541 Å), and is 6.9 Å thick, with its lowest 42% of atoms held and Si outermost. In rev-vdW-DF2 it had the lowest surface energy of 26 endings of 9 low-index faces that aren't polar, each in its smallest cell, at chemical potentials midway between those of the film's equilibria with its two neighbouring solids. In rev-vdW-DF2's tests of this slab with Cl, CO and an adatom, a finer k-mesh than the energies' moved an energy of adsorption by up to 0.01 eV (1.1%), a wider cell (where the site was the same) by 0.006 eV (0.5%), and more held layers by 0.04 eV (3.5%), where the percentages are of those energies' mean size. The film is taken to be this form of the crystal, though it may grow in another, or be amorphous.", "method": "Plane-wave PAW DFT in our DFT code. rev-vdW-DF2 made the structures and vibrations, from starts that learned potentials proposed, and r²SCAN+rVV10, optB88-vdW and RPBE are single points on those structures. optB88-vdW is close kin to rev-vdW-DF2, so their agreement shows little. RPBE has no dispersion, so it binds large fragments too weakly, to the slab and to each other. A star marks what is adsorbed. Energies are electronic, with no zero-point energy unless they say so. PET-MAD ran with D3 dispersion. The slab is Ti24Si48, with its lowest 30 atoms held, in a cell of 1.36 nm² by 25 Å, with a dipole correction. Its k-mesh is 2×2 shifted for structures and 3×3 for energies, which are extrapolated from a Gaussian smearing of 0.2 eV. Each energy had a search for lower electronic states. rev-vdW-DF2's also tested for a magnet, and the other methods have spin only where it found one. In a bond or a structure the slab's atoms are marked (s) and the layer's (l), and z is from the slab's highest atom under the layer alone. Atoms count as bonded within 1.22 times the sum of their covalent radii plus 0.1 Å, and hollows of different stacking aren't told apart. Wavenumbers are with the slab held still, so by the reduced mass the stretch of a bond to one of its atoms is too low, by up to about half where that atom is much the lighter. The layer is held still too, so the stretch of a heavy atom's bond to one of its light atoms can be several times too low. The layer's copies are spectators, and whatever the equation names is added to them. Every structure has that same count, which stay whole on the slab but are arranged anew, and its energy is taken against the layer alone, as its own search arranged it, which needn't be the lowest way. What is added can squeeze the spectators into the rest of a small cell, which can cost more than on a wide face at this coverage. Only a metal atom that is added, bare or in a complex, may bond to spectators, and not if one of its ligands is their like. Any other bond to one counts as another species, and so as another step. Whether such a layer would form, or last at a process's temperature, isn't tested here.", "the_layer_alone_in_rev-vdW-DF2": {"copies_by_their_bonds": {"F to 1 Si and 1 Ti": 11, "F to 1 Si": 9, "F to 2 Ti": 1}, "it_rebuilds_the_face": "It moves atoms of the slab by up to about 1.7 Å."}, "known_errors": ["Against 9 binding energies of H, O and small molecules on Ru, Rh and Ir, derived from measurements, the mean absolute error was 0.33 eV (29% of the mean size) in rev-vdW-DF2, 0.49 (43%) in r²SCAN+rVV10, 0.33 (29%) in optB88-vdW and 0.29 (25%) in RPBE. In rev-vdW-DF2, all of them were too strong. RPBE's error is mostly that of NH₃ and two alkanes, which it binds too weakly or not at all. In rev-vdW-DF2, 7 differences between them of over 0.2 eV (0.61 on average) were 25% off, and 100% had the right sign. So rev-vdW-DF2 missed our pass mark (0.2 eV and 25%, with differences under 50% off and 85% right in sign). Trends between faces are barely tested. No measured case had a halogen, a precursor or a large ligand, or was on Mo or a compound.", "That check is of clean faces. Among spectators only two values were checked, water's binding among O on Ru and CO's barrier to burning among O on Rh (with 0.44 of a layer, against the measured 0.5), and the mean absolute error was 0.18 eV (20% of the mean size) in rev-vdW-DF2, 0.33 (37%) in r²SCAN+rVV10, 0.18 (21%) in optB88-vdW and 0.27 (30%) in RPBE. These are too few for a pass.", "A lower arrangement may exist. A fragment that is no step's reactant has seldom had such a start.", "Of 161 random states and tops on covered faces, a search twice as long from another seed found one lower by over 0.1 eV for 29 (18%), by 1.12 eV at most, and only a higher one for 25. It found one for 1 of the 2 that had none.", "In 14 random cases with no spin in the narrower cells, VASP's r²SCAN+rVV10 gave the saddles' heights over their two ends within 0.008 eV of this program's on average (1.0% of their mean size), and 0.04 eV at worst."], "search": "The learned potential PET-MAD relaxed 124 starts, and then 96 changes to the lowest. Some were set aside, as a spectator rose out of contact with the slab (14 starts); one of the slab's atoms left its site (13 starts); it bonded to a spectator (10 starts); it broke up (3 starts). Another learned potential relaxed the lowest again. DFT relaxed 2 of the proposed structures.", "reaction": "SiH4(g) → SiH3* + 0.5 H2(g)", "its_energy_eV": {"covered": {"r²SCAN+rVV10": 0.69, "optB88-vdW": 0.49, "RPBE": 1.21, "signs": "agree"}, "clean": {"rev-vdW-DF2": -0.4, "r²SCAN+rVV10": -0.43, "optB88-vdW": -0.35, "RPBE": 0.02}}, "rise_from_the_clean_face_eV": {"r²SCAN+rVV10": 1.11, "optB88-vdW": 0.84, "RPBE": 1.19, "signs": "agree"}, "in_rev-vdW-DF2": {"bonded": "Si to 1 Si", "bonded_on_the_clean_face": "Si to 1 Si and 1 Ti; H to 1 Ti", "bonds_to_the_slab_Å": {"Si1–Si(s)": [2.36]}, "own_bonds_Å": {"Si1–H2": 1.49, "Si1–H3": 1.49, "Si1–H4": 1.49}, "bader_charge_e": 0.33, "bader_charges_e": {"Si1": 2.21, "H2": -0.63, "H3": -0.62, "H4": -0.62}, "work_function_eV": {"the_layer_alone": 5.99, "with_it": 5.76}, "wavenumbers_cm-1": "75 99 130 287 472 513 822 903 919 2161 2186 2198", "to_the_nearest_spectators_Å": ["H2–F(l) 2.65", "Si1–F(l) 3.10", "Si1–F(l) 3.17"], "structure_Å": "Si1 0.00 0.00 1.98; H2 0.07 1.41 1.51; H3 -1.27 -0.26 2.72; H4 1.18 -0.33 2.82; Si(s) 0.10 -1.53 0.18; F(l) -1.47 2.66 -0.25; F(l) 0.12 -2.93 0.98; F(l) 0.51 0.42 -1.13"}, "notes_on_the_results": {"doubts": ["SiH3*, with the layer, moves an atom of the slab by about 2.2 Å, so it doesn't simply lie on the face as that was cut."]}, "run_times": ["a search for a fragment's layers with the learned potential PET-MAD (102 atoms): 4,499 s on 16 vCPUs (AMD EPYC).", "anneals by molecular dynamics, and relaxations with a learned potential, and not DFT (93 atoms): 82 s on one shared H100.", "relaxations with a learned potential, and not DFT, 2 runs (93 to 97 atoms): 3 to 4 s each on one shared H100.", "rev-vdW-DF2 relaxation of a slab in our DFT code, 7 runs (93 to 97 atoms): 66 to 285 s each on 16 vCPUs (AMD EPYC, Intel Xeon).", "rev-vdW-DF2 single point on a slab in our DFT code, with a search for lower electronic states, 6 runs (93 to 97 atoms): 21 to 510 s each on 16 vCPUs (AMD EPYC, Intel Xeon).", "a search for a fragment's poses with the learned potential PET-MAD (76 atoms): 189 s on 16 vCPUs (AMD EPYC).", "a search for a fragment's poses among spectators with the learned potential PET-MAD (97 atoms): 1,473 s on 16 vCPUs (AMD EPYC).", "r²SCAN+rVV10 single point on a slab in our DFT code, with a search for lower electronic states, 3 runs (93 to 97 atoms): 132 to 376 s each on 16 vCPUs (AMD EPYC, Intel Xeon).", "optB88-vdW single point on a slab in our DFT code, with a search for lower electronic states, 3 runs (93 to 97 atoms): 48 to 57 s each on 16 vCPUs (AMD EPYC, Intel Xeon).", "RPBE single point on a slab in our DFT code, with a search for lower electronic states, 3 runs (93 to 97 atoms): 35 to 82 s each on 16 vCPUs (AMD EPYC, Intel Xeon).", "rev-vdW-DF2 force constants of an adsorbate by finite differences in our DFT code (97 atoms): 256 s on 16 vCPUs (AMD EPYC)."]}